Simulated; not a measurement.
{"formula": "La8PtZn2", "space_group": "C2/m", "property": "relaxed structure and formation energy", "method": {"name": "r²SCAN", "program": "dft", "known_error": "On alloys and other crystals with few anions or none in our tests, it missed measured formation enthalpies by 0.05 eV per atom and volumes by 1.5% on average. Its competing phases and elements may have used any of our builds. Put on one zero, their energies agreed within 0.13 meV per atom in nine of ten, but about one magnetic run in fifty ended in another state."}, "notes": ["The values with spin–orbit coupling rest on a further run, with no atom moved. All the others leave it out.", "The hull is built from a list of measured and predicted phases of these elements, in the same method. Most of those were relaxed by a learned potential and then loosely by DFT, which in a few left the potential's cell as it was.", "In our tests the cohesive energies of 22 transition metals missed by 0.4 eV per atom on average, and a compound carries its elements' errors in proportion.", "The states at the Fermi level are averaged over about 0.1 eV.", "A label such as La1 counts that element's sites, in the structure's order.", "The formation energy is relative to double hcp La, fcc Pt and hcp Zn.", "Our list of phases has no other structure of this formula, so none was compared."], "structure": {"cell": {"a": 18.699, "b": 5.331, "c": 6.892, "beta": 99.84}, "sites": [["La", "4i", 0.0888, 0, 0.4334], ["La", "4i", 0.1583, 0, 0.9489], ["La", "4i", 0.2978, 0, 0.6874], ["La", "4i", 0.4714, 0, 0.2158], ["Pt", "2a", 0, 0, 0], ["Zn", "4i", 0.3031, 0, 0.2508]], "relaxed_in": "r²SCAN", "before_relaxation": {"source": "a calculated one from the Alexandria database", "space_group": "C2/m", "cell": {"a": 18.736, "b": 5.286, "c": 6.969, "beta": 100.67}, "sites": [["La", "4i", 0.09, 0, 0.4393], ["La", "4i", 0.158, 0, 0.9568], ["La", "4i", 0.2976, 0, 0.6881], ["La", "4i", 0.4741, 0, 0.2192], ["Pt", "2a", 0, 0, 0], ["Zn", "4i", 0.3067, 0, 0.2564]]}}, "values": {"formation_energy_eV_per_atom": -0.348, "energy_above_hull_meV_per_atom": 40, "cohesive_energy_eV_per_atom": 3.99, "band_gap_eV": 0.0, "states_at_fermi_level_per_eV_per_atom": 0.96, "unenhanced_sommerfeld_coefficient_mJ_per_K2_per_mol_of_atoms": 2.25, "density_g_per_cm3": 7.05, "volume_Å3_per_atom": 30.77, "magnetic_order": "none", "formation_energy_with_spin_orbit_eV_per_atom": -0.342, "band_gap_with_spin_orbit_eV": 0.0, "states_at_fermi_level_with_spin_orbit_per_eV_per_atom": 0.96, "dimensions_of_bonding": 3, "is_polar": false, "nearest_neighbours_Å": {"La–Zn": 3.03, "La–Pt": 3.04}, "neighbours": {"La1": "1 Pt at 3.16 Å, 10 La at 3.57 to 4.00 Å and 2 Zn at 3.80 Å", "La2": "1 Pt at 3.04 Å, 3 Zn (1 at 3.12 and 2 at 3.14 Å) and 7 La at 3.41 to 3.79 Å", "La3": "4 Zn (1 at 3.03, 2 at 3.34 and 1 at 3.87 Å) and 8 La at 3.41 to 4.00 Å", "La4": "2 Pt at 3.14 Å, 1 Zn at 3.20 Å and 8 La at 3.33 to 3.89 Å", "Pt": "8 La (2 at 3.04, 4 at 3.14 and 2 at 3.16 Å) [cube]", "Zn": "10 La (7 at 3.03 to 3.34 and 3 at 3.80 to 3.87 Å)"}, "lowest_mixture_of_other_formulas": [{"formula": "La2Zn", "space_group": "I4/mmm", "share_of_atoms": 0.545, "formation_energy_eV_per_atom": -0.242, "structure_is_by_analogy": true}, {"formula": "La7Pt3", "space_group": "P6_3mc", "share_of_atoms": 0.303, "formation_energy_eV_per_atom": -0.844, "structure_is_from": "the Materials Project"}, {"formula": "La", "share_of_atoms": 0.151}], "energy_above_that_mixture_meV_per_atom": 40}, "notes_on_the_results": {"notes": ["DFT reaches this structure both by itself and after a learned potential has taken the relaxation's first steps. No distortion of lower symmetry was looked for, except any that an order of spins or orbitals brings, so the crystal may be unstable against one.", "No lower state came from starting with parallel or opposed spins. The first, coarse run had moments, which died in the relaxation."]}, "run_times": {"relaxation_and_ground_state": ["The learned potential PET-MAD, first guess at the structure, which DFT may not use (11 atoms): 16 s on 4 vCPUs (AMD EPYC).", "r²SCAN single point, 5 runs (11 atoms): from 20 s (98 k-points, light settings) to 54 s (36 k-points, spin-polarised) on 4 vCPUs (AMD EPYC), summing to 2.8 min.", "r²SCAN single point, 18 runs: from 17 s to 58 s (both of those: 11 atoms, 135 k-points, spin-polarised, light settings) on 16 vCPUs (AMD EPYC), summing to 8.9 min.", "r²SCAN relaxation, 4 runs (11 atoms, spin-polarised): from 31 s (48 k-points, 4 steps) to 1.8 min (120 k-points, 9 steps) on 16 vCPUs (AMD EPYC), summing to 4.5 min.", "r²SCAN single point with band energies (11 atoms, 144 k-points, bands at 225 k-points): 25 s on 16 vCPUs (AMD EPYC).", "r²SCAN single point with density of states (11 atoms, 64 k-points, 512-point k-mesh for the density of states): 15 s on 16 vCPUs (AMD EPYC).", "r²SCAN+SOC single point with density of states (11 atoms, 64 k-points, 512-point k-mesh for the density of states): 78 s on 16 vCPUs (AMD EPYC).", "Together these used 4.3 vCPU-hours."]}}